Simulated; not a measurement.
{"formula": "BeTe", "space_group": "P4_2/mnm", "property": "refractive index and optical absorption", "method": {"name": "r²SCAN with spin–orbit coupling, by independent particles, with the shift that would give HSE06's gap without the coupling, and without excitons, local fields or phonons", "program": "dft", "known_error": "In our tests it missed 15 measured gaps of compounds of Tl, Pb or Bi by 0.4 eV on average, mostly too low, and eight refractive indices were 4% too high."}, "notes": ["Each transition is smeared by 0.1 eV, which limits how well an onset is placed.", "The onsets share the error of HSE06's gap. In our tests on 150 semiconductors to which it gave 1 to 4 eV, HSE06 missed the measured gap by 0.3 eV on average, and was up to about 1 eV too narrow in ionic ones.", "The remaining notes are on the crystal's structure and ground state.", "The gap in r²SCAN is typically 20 to 30% too narrow, by our tests.", "With spin–orbit coupling a gap in r²SCAN is usually too narrow, so it needn't be nearer the real one than the gap without."], "values": {"refractive_index_at_long_wavelengths": 2.55, "electronic_permittivity": 6.5, "refractive_index_at_589_nm": 2.7, "refractive_index_at_589_nm_by_polarisation": {"across c": 2.72, "along c": 2.65}, "birefringence_at_long_wavelengths": 0.049, "birefringence_at_589_nm": 0.071, "abbe_number": null, "onset_of_direct_absorption_at_1_per_μm_eV": 3.7, "onset_above_band_gap_eV": 1.31, "onset_of_direct_absorption_at_10_per_μm_eV": 4.27, "direct_absorption_at_589_nm_per_μm": 0, "efficiency_of_an_ideal_solar_cell_0.5_μm_thick_by_direct_absorption_percent": 1.2}, "measured": ["Measured on BeTe (zinc blende, F-43m): electronic permittivity 7 (298 K, infrared reflection).", "Measured on BeTe (F-43m): electronic permittivity 6.9.", "Measured on BeTe (F-43m): refractive index 2.65 (at 589 nm)."], "structure": {"cell": {"a": 6.883, "c": 4.013}, "sites": [["Be", "4f", 0.1694, 0.1694, 0], ["Te", "4g", 0.1902, 0.8098, 0]], "relaxed_in": "r²SCAN", "starting_structure": "a calculated one from the Alexandria database"}, "ground_state": {"method": "r²SCAN", "program": "dft", "energy_above_hull_meV_per_atom": 70, "magnetic_order": "none"}, "notes_on_the_results": {"notes": ["Every transition is moved up by 0.35 eV, which without the coupling would make the least direct gap 2.94 eV, as in HSE06. The coupling narrows r²SCAN's least direct gap by 0.29 eV, to 2.30 eV, which the shift makes 2.65 eV. It narrows r²SCAN's band gap by 0.28 eV, and the same change turns the 2.67 eV in HSE06 into 2.39 eV.", "Direct absorption that is under 1 per μm, but can still matter in a thick piece, begins at the least direct gap of 2.65 eV.", "Some polarisation reaches 1 per μm at 3.59 eV, and at 3.93 eV all of them do, a spread of 0.34 eV. By axis, it is first reached at 3.59 eV across c and 3.93 eV along c.", "Up to 10 eV, the mean ε₂, smoothed by 0.1 eV, has a peak of 20 at 5.8 eV.", "The mean index rises by 0.1178 from 656 to 486 nm, for an Abbe number of 14.4, which doesn't count, since the crystal absorbs at or near those wavelengths.", "Sunlight (AM1.5G) offers 7.7 mA/cm² above the band gap of 2.39 eV, of which a film 500 nm thick on a mirror, with no reflection at its front, absorbs 0.6 by direct transitions. With only the radiative loss of a perfect absorber with that gap, a film's efficiency would be 1.2%.", "Without the coupling, by the same functional and shift, absorption would reach 1 per μm at 3.69 eV, which is 1.02 eV above its band gap of 2.67 eV; the spread between polarisations would be 0.39 eV; the index at 589 nm would be 2.69; the Abbe number would be 14.8; a film's efficiency would be 0.9%.", "The remaining notes are on the crystal's structure and ground state.", "The crystal lies 70 meV per atom above another structure of this formula, one from the Materials Project in space group F-43m."]}, "run_times": {"this_property": ["r²SCAN single point (8 atoms, 48 k-points): 6 s on 4 vCPUs (AMD EPYC).", "HSE06 single point with band energies (8 atoms, 54 k-points, bands at 3 k-points): 16 s on 16 vCPUs (AMD EPYC).", "r²SCAN+SOC single point with band energies (8 atoms, 48 k-points, with a search for the band edges over many further k-points): 7 s on 16 vCPUs (AMD EPYC).", "r²SCAN+SOC single point with independent-particle optics (8 atoms, 108 k-points, 13,500-point k-mesh for the optics, 72 empty bands): 13 min on 32 vCPUs (AMD EPYC).", "r²SCAN single point with independent-particle optics (8 atoms, 108 k-points, 13,500-point k-mesh for the optics, 36 empty bands): 1.9 min on 16 vCPUs (AMD EPYC).", "r²SCAN single point with independent-particle optics (8 atoms, 80 k-points, 36 empty bands, k·p interpolation between the k-points): 2.0 min on 4 vCPUs (AMD EPYC).", "Together these used 8.0 vCPU-hours."]}}